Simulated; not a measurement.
{"material": "amorphous SiO₂/largely crystalline HfO₂ with an oxide layer of 75% Al and 25% Gd", "family": "dipole layers between amorphous silica and largely crystalline hafnia", "design": {"dopant": "Al", "codopant": "Gd", "share": 25}, "added_cations_1e14_per_cm2": {"Al": 5.44, "Gd": 1.81}, "method": "Learned potentials made this structure. NEP89 quenched the two films, and PET-MAD relaxed them, and then, with every mass set to 25 u, melted the middle of the stack at 5000 K, held it at 3200 K for 4.5 ps, cooled it to 1400 K in 9 ps and then to 100 K, and relaxed it. r²SCAN in VASP at 420 eV (PAW, Γ point, dipole correction) then relaxed it for up to 12 steps, towards 0.12 eV/Å. Atoms tagged 0 stayed where the potentials put them, and those tagged 2 moved as one body. A threshold shift is the vacuum step of a blank, which is the same stack with a layer of HfO₂, less this stack's. The learned potential is poor for open 4f shells, so it melted Y in place of Gd, and only the DFT relaxation tells the two apart. There Gd is trivalent, with its 4f electrons held in the core, so their levels are left out of the gap. Our DFT code has no PAW file of Eu, Gd or Yb with 4f in the core, so VASP calculated these cells. The undoped ones are our DFT code's.", "check_against_measurements": "This method missed its check: for six elements, differences between mean shifts were 0.32 V off, where 0.25 was allowed and predicting no change gives 0.44. That supports a large change's direction, and not its size. The other quantities are unchecked. Measured with Al alone, in other stacks: +40 mV for each 10¹⁴/cm² (Suarez-Segovia et al., IEEE Electron Device Letters), and +0.12 V for 0.56 nm of its oxide (Zheng et al., IEEE Transactions on Electron Devices, 2022). Measured with Gd alone, in other stacks: about −0.35 V from a cap of unknown dose, though +0.11 V without the gate's silicon overlayer (Caraveo-Frescas et al., Applied Physics Letters, 2012).", "limits": "There is no silicon channel, gate metal or fixed charge, and the layer was put at the interface by hand. The potentials have no explicit long-range electrostatics. PET-MAD's energies favour large dipoles more than r²SCAN's do, so it probably exaggerates differences between layers. The slab's free faces can set its gap. The melt's height is fixed by an assumed volume for each oxide, which the added thickness mostly repeats.", "note": "This is one small glass. Its step scatters from glass to glass by 0.6 to 1.2 V, depending on the layer, so only the mean of many is a prediction. A state's shares are of its weight inside VASP's PAW spheres, and another division would give other shares.", "zero_of_the_shifts": "The blank only adds HfO₂ to HfO₂, which should shift nothing, yet its vacuum step lies 0.26 ± 0.05 V from that of the stack with no layer, for an unknown cause. So the zero of these shifts is unsure by about that much, and those from the blank were mostly more negative than the measured ones. This layer's mean shift is negative from the blank and positive from the stack with no layer, so the calculation doesn't show which way it moves a threshold.", "threshold_shift_of_all_cells_V": {"mean": -0.094, "standard_error": 0.076, "cells": 127, "mean_from_the_stack_with_no_layer": 0.171}, "r2SCAN": {"vacuum_step_hafnia_less_silica_eV": -1.432, "slab_gap_eV": 4.456, "highest_filled_state_shares": {"Si": 0.0, "O": 0.94, "Hf": 0.06, "Al": 0.0, "Gd": 0.0}, "lowest_empty_state_shares": {"Si": 0.0, "O": 0.14, "Hf": 0.85, "Al": 0.0, "Gd": 0.01}, "threshold_shift_V": -0.194, "largest_force_left_eV_per_angstrom": 0.107, "dopants": {"Al": {"effective_coordination_number": 4.05, "oxygen_bond_angstrom": 1.796, "share_of_its_oxygens_on_Si": 0.45, "share_of_its_oxygens_on_Hf": 0.5}, "Gd": {"effective_coordination_number": 4.21, "oxygen_bond_angstrom": 2.286, "share_of_its_oxygens_on_Si": 0.44, "share_of_its_oxygens_on_Hf": 0.44}}, "Si_O_Si_bridges": 42, "oxygens_on_one_Si": 12, "O_O_bonds": 0}, "structure_from_the_learned_potentials": {"cell_angstrom": [10.5, 10.5, 29.0], "elements": "Si Si O O Si O O Si O Si Si Si O O O O Si Si O O O O Si O O O O O Si O Si O O O O O Si O Si O Si O O O O O O O O O Si O Si Si Si Si O Si O O O O O Si Si O O O O O O Si O O O O O O Hf O O O O O Hf O O Hf O Hf O O Hf O O O Hf Hf O Hf Hf O O Hf O O O O Hf Hf O Hf Hf Hf O O O O Hf O O O O O O O Hf O Hf Hf O O Hf O O O O Hf Hf Hf O Hf O O Al O O Al O O O O O Al O Gd Al O O Al O Al O Gd", "tags": "10011110111001011101001010100101101010011100011111101000111000010011101011221221211222222111112112122221121222212121111222111111212221212121112211111111111111111111", "positions_angstrom": [[4.887, 2.848, 13.128], [10.06, 7.42, 6.584], [2.42, 7.739, 7.722], [3.725, 8.232, 10.122], [8.547, 2.13, 11.439], [0.695, 3.551, 9.709], [6.267, 5.556, 10.378], [6.4, 3.985, 7.13], [6.259, 0.239, 11.245], [2.535, 1.579, 12.217], [6.808, 2.32, 15.348], [7.18, 6.887, 6.278], [9.618, 8.591, 7.636], [8.251, 1.286, 12.76], [2.889, 2.609, 8.646], [0.755, 9.366, 10.094], [0.686, 3.662, 11.303], [7.524, 4.592, 9.953], [6.654, 5.325, 6.188], [0.559, 5.198, 11.874], [2.307, 5.9, 5.927], [6.117, 7.909, 5.547], [4.99, 5.076, 11.237], [0.992, 3.598, 7.12], [4.126, 4.118, 10.286], [8.722, 7.001, 5.718], [9.082, 6.012, 13.298], [6.251, 1.048, 8.694], [8.091, 9.01, 8.001], [5.428, 1.99, 16.248], [3.432, 8.661, 8.572], [2.097, 0.896, 10.832], [1.958, 3.13, 12.142], [0.709, 1.144, 8.568], [5.498, 4.175, 12.474], [4.889, 4.062, 7.7], [9.599, 6.04, 11.767], [2.571, 5.163, 8.401], [4.986, 8.916, 6.172], [9.969, 7.505, 11.263], [1.57, 0.128, 9.515], [6.11, 1.942, 13.822], [0.806, 8.001, 5.68], [0.138, 6.085, 7.345], [6.625, 2.439, 6.549], [6.591, 9.518, 13.908], [8.539, 1.156, 10.143], [7.484, 3.273, 10.904], [9.923, 2.848, 11.824], [8.835, 5.383, 10.494], [3.556, 7.774, 11.675], [2.778, 10.134, 8.565], [0.559, 8.648, 11.54], [1.266, 2.675, 8.455], [3.678, 4.028, 8.766], [6.469, 0.862, 7.069], [3.986, 6.211, 11.764], [5.286, 8.618, 14.24], [10.182, 0.606, 15.265], [7.447, 4.266, 8.33], [7.717, 10.283, 7.013], [4.834, 8.659, 7.778], [3.55, 8.438, 5.485], [7.123, 0.353, 9.91], [1.484, 5.181, 7.175], [7.299, 7.582, 7.763], [4.154, 1.766, 12.19], [7.682, 9.387, 9.493], [7.632, 0.993, 15.937], [5.354, 0.035, 6.144], [4.466, 8.482, 12.81], [2.321, 7.546, 6.108], [1.42, 9.061, 15.282], [7.341, 3.817, 15.484], [3.467, 4.544, 23.464], [5.912, 8.038, 23.511], [5.114, 10.022, 18.21], [6.232, 6.286, 21.699], [7.348, 1.038, 21.979], [5.835, 7.184, 14.95], [3.511, 6.283, 21.503], [2.404, 9.127, 17.628], [4.784, 8.014, 19.747], [8.765, 9.786, 21.502], [7.349, 4.537, 21.985], [8.719, 8.038, 23.46], [3.466, 1.039, 23.454], [2.1, 8.035, 21.981], [5.907, 1.033, 23.504], [0.946, 4.551, 17.401], [0.024, 2.602, 17.587], [9.215, 8.326, 15.846], [9.08, 9.864, 19.339], [4.643, 7.007, 17.499], [8.713, 1.04, 23.456], [5.296, 2.443, 18.724], [0.609, 7.98, 17.007], [10.013, 6.286, 23.088], [2.257, 8.043, 19.935], [2.1, 4.537, 21.985], [4.765, 9.784, 23.083], [6.23, 2.788, 21.697], [0.985, 9.786, 21.701], [6.264, 4.306, 18.047], [2.639, 3.428, 17.79], [5.911, 4.533, 23.515], [10.004, 4.731, 18.908], [8.759, 2.791, 21.503], [4.762, 6.284, 23.091], [2.097, 1.038, 21.983], [3.51, 2.794, 21.504], [8.725, 6.273, 19.362], [7.352, 8.036, 21.984], [3.564, 3.008, 19.499], [0.981, 6.285, 21.694], [10.051, 1.035, 19.712], [3.816, 3.345, 14.192], [7.561, 8.024, 19.818], [9.189, 2.778, 19.29], [8.717, 4.544, 23.461], [3.513, 9.784, 21.498], [0.98, 2.786, 21.694], [2.375, 1.05, 16.349], [4.833, 4.578, 16.504], [9.947, 7.846, 18.724], [2.313, 4.634, 19.931], [6.529, 0.994, 17.902], [7.506, 0.811, 19.727], [10.012, 9.785, 23.09], [3.384, 6.392, 19.282], [0.662, 8.034, 23.511], [0.656, 1.038, 23.512], [4.762, 2.786, 23.09], [4.806, 4.845, 19.309], [0.66, 4.534, 23.511], [7.567, 4.563, 19.822], [3.469, 8.037, 23.453], [3.4, 9.64, 19.364], [10.011, 2.787, 23.088], [6.108, 8.157, 18.31], [2.766, 1.063, 19.748], [3.491, 2.891, 16.063], [6.236, 9.785, 21.691], [8.759, 6.288, 21.502], [0.732, 10.268, 14.106], [7.697, 2.769, 17.965], [1.853, 6.36, 17.825], [6.787, 0.389, 12.882], [3.083, 6.388, 14.964], [7.373, 6.234, 17.723], [1.969, 7.914, 12.037], [2.035, 0.793, 13.509], [0.0, 6.009, 16.074], [2.854, 9.805, 16.047], [7.694, 9.67, 17.686], [8.309, 6.352, 15.298], [8.886, 10.075, 16.175], [10.254, 10.148, 17.514], [1.63, 3.855, 15.572], [4.53, 6.247, 15.889], [0.026, 9.576, 12.708], [0.573, 1.13, 16.769], [4.353, 9.373, 15.326], [1.473, 5.46, 14.186]]}, "structure_after_r2SCAN": {"cell_angstrom": [10.5, 10.5, 29.0], "elements": "Si Si O O Si O O Si O Si Si Si O O O O Si Si O O O O Si O O O O O Si O Si O O O O O Si O Si O Si O O O O O O O O O Si O Si Si Si Si O Si O O O O O Si Si O O O O O O Si O O O O O O Hf O O O O O Hf O O Hf O Hf O O Hf O O O Hf Hf O Hf Hf O O Hf O O O O Hf Hf O Hf Hf Hf O O O O Hf O O O O O O O Hf O Hf Hf O O Hf O O O O Hf Hf Hf O Hf O O Al O O Al O O O O O Al O Gd Al O O Al O Al O Gd", "tags": "10011110111001011101001010100101101010011100011111101000111000010011101011221221211222222111112112122221121222212121111222111111212221212121112211111111111111111111", "positions_angstrom": [[4.722, 3.011, 13.106], [10.06, 7.42, 6.584], [2.42, 7.739, 7.722], [3.664, 8.274, 10.129], [8.461, 2.207, 11.443], [0.642, 3.573, 9.669], [6.196, 5.623, 10.33], [6.4, 3.985, 7.13], [6.215, 0.281, 11.239], [2.446, 1.636, 12.182], [6.621, 2.694, 15.285], [7.18, 6.887, 6.278], [9.618, 8.591, 7.636], [8.133, 1.401, 12.777], [2.889, 2.609, 8.646], [0.709, 9.395, 10.043], [0.604, 3.732, 11.261], [7.442, 4.631, 9.935], [6.654, 5.325, 6.188], [0.454, 5.274, 11.818], [2.307, 5.9, 5.927], [6.117, 7.909, 5.547], [4.915, 5.194, 11.216], [0.992, 3.598, 7.12], [4.076, 4.188, 10.292], [8.722, 7.001, 5.718], [8.99, 6.192, 13.223], [6.251, 1.048, 8.694], [8.091, 9.01, 8.001], [5.205, 2.406, 16.144], [3.432, 8.661, 8.572], [2.108, 0.866, 10.82], [1.892, 3.17, 12.025], [0.709, 1.144, 8.568], [5.398, 4.313, 12.47], [4.889, 4.062, 7.7], [9.502, 6.124, 11.689], [2.571, 5.163, 8.401], [4.986, 8.916, 6.172], [9.882, 7.57, 11.149], [1.569, 0.132, 9.497], [5.987, 2.177, 13.787], [0.806, 8.001, 5.68], [0.138, 6.085, 7.345], [6.625, 2.439, 6.549], [6.346, 9.808, 13.979], [8.499, 1.204, 10.169], [7.378, 3.325, 10.9], [9.838, 2.936, 11.801], [8.754, 5.422, 10.446], [3.444, 7.874, 11.685], [2.778, 10.134, 8.565], [0.448, 8.719, 11.485], [1.266, 2.675, 8.455], [3.678, 4.028, 8.766], [6.469, 0.862, 7.069], [3.948, 6.34, 11.778], [5.024, 8.912, 14.242], [9.908, 0.89, 15.142], [7.447, 4.266, 8.33], [7.717, 10.283, 7.013], [4.834, 8.659, 7.778], [3.55, 8.438, 5.485], [7.107, 0.365, 9.921], [1.484, 5.181, 7.175], [7.299, 7.582, 7.763], [4.068, 1.829, 12.223], [7.685, 9.408, 9.492], [7.417, 1.389, 15.928], [5.354, 0.035, 6.144], [4.294, 8.693, 12.781], [2.321, 7.546, 6.108], [1.101, 9.328, 15.232], [7.158, 4.196, 15.301], [3.059, 4.968, 23.341], [5.504, 8.462, 23.389], [4.739, 10.431, 18.113], [5.824, 6.71, 21.576], [6.941, 1.462, 21.856], [5.572, 7.497, 14.965], [3.103, 6.707, 21.38], [2.05, 9.52, 17.546], [4.394, 8.439, 19.646], [8.358, 10.21, 21.38], [6.941, 4.961, 21.862], [8.312, 8.462, 23.337], [3.058, 1.463, 23.332], [1.692, 8.459, 21.858], [5.499, 1.458, 23.381], [0.617, 4.912, 17.33], [-0.329, 2.99, 17.456], [8.9, 8.665, 15.787], [8.685, 10.273, 19.238], [4.28, 7.356, 17.448], [8.305, 1.464, 23.333], [4.881, 2.83, 18.579], [0.247, 8.346, 16.953], [9.606, 6.71, 22.966], [1.876, 8.457, 19.827], [1.692, 4.961, 21.863], [4.357, 10.208, 22.96], [5.823, 3.212, 21.574], [0.578, 10.211, 21.578], [5.874, 4.704, 18.044], [2.284, 3.778, 17.691], [5.503, 4.957, 23.392], [9.604, 5.135, 18.779], [8.351, 3.215, 21.38], [4.355, 6.708, 22.968], [1.689, 1.462, 21.861], [3.102, 3.218, 21.382], [8.342, 6.686, 19.251], [6.944, 8.46, 21.862], [3.179, 3.408, 19.398], [0.573, 6.709, 21.571], [9.633, 1.455, 19.591], [3.602, 3.509, 14.11], [7.161, 8.43, 19.713], [8.81, 3.198, 19.173], [8.31, 4.968, 23.338], [3.105, 10.208, 21.376], [0.572, 3.21, 21.571], [2.055, 1.414, 16.248], [4.526, 4.936, 16.434], [9.559, 8.244, 18.653], [1.899, 5.041, 19.799], [6.164, 1.384, 17.801], [7.107, 1.22, 19.621], [9.604, 10.209, 22.967], [2.999, 6.809, 19.19], [0.254, 8.458, 23.388], [0.248, 1.462, 23.39], [4.354, 3.21, 22.967], [4.396, 5.222, 19.26], [0.252, 4.958, 23.388], [7.178, 4.982, 19.737], [3.061, 8.461, 23.33], [3.021, 10.058, 19.256], [9.603, 3.211, 22.965], [5.721, 8.563, 18.223], [2.379, 1.471, 19.651], [3.208, 3.263, 15.995], [5.828, 10.209, 21.568], [8.351, 6.712, 21.38], [0.438, 10.487, 14.012], [7.306, 3.193, 17.881], [1.499, 6.749, 17.731], [6.611, 0.608, 12.886], [2.847, 6.766, 14.846], [6.996, 6.611, 17.651], [1.842, 7.972, 12.028], [1.842, 0.896, 13.459], [-0.329, 6.358, 16.018], [2.522, 10.152, 15.951], [7.317, 10.047, 17.592], [7.993, 6.594, 15.198], [8.566, 10.415, 16.092], [9.894, 10.542, 17.434], [1.413, 4.289, 15.491], [4.223, 6.597, 15.84], [-0.14, 9.656, 12.626], [0.24, 1.501, 16.65], [4.036, 9.685, 15.266], [1.118, 5.942, 14.134]]}, "run_times": ["melt and quench of 2 cells with the learned potential PET-MAD, 64 runs (164 atoms): 2,095 to 5,584 s each on 4 vCPUs (AMD EPYC, Intel Xeon).", "r²SCAN relaxation in VASP, 128 runs (164 atoms): 663 to 18,390 s each on 16 vCPUs (AMD EPYC, Intel Xeon).", "HSE06 single point in VASP, 4 runs (164 atoms): 1,049 to 1,639 s each on 16 vCPUs (AMD EPYC, Intel Xeon)."]}